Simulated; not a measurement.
{"material": "amorphous In₃₁Sn₂₇Zn₂₅W₁₇ oxide", "family": "amorphous oxide semiconductors", "design": {"base": "In", "second": "Zn", "second_percent": 25, "third": "Sn", "third_percent": 27, "fourth": "W", "fourth_percent": 17}, "nominal_atomic_percent": {"In": 11.21, "O": 63.83, "Sn": 9.76, "W": 6.15, "Zn": 9.04}, "method": "The learned potential PET-MAD-S 1.6 cooled 6 melts of about 99 atoms (starting temperature 3200 to 4100 K) at 70 to 89 K/ps, with its pressure corrected to DFT's, to 45% of their starting temperature, and then to 300 K in a few ps. r²SCAN+rVV10 then relaxed each glass's atoms and volume at 0 K. Springs kept the hot anions from pairing. So fast a quench leaves more disorder than a real glass has, and the composition may really crystallise or unmix. VASP then calculated the cells in r²SCAN+rVV10 at one k-point, without spin. A cell counts as relaxed if no force is over 0.15 eV/Å. A learned potential proposes how the ions follow a strain or a field, and directions in which it slides are pinned. That can leave one cell's modulus a fifth too high. The moduli are Voigt's averages, an upper bound. Neighbours are counted within 1.32 times the cation's usual distance to its three nearest anions, and their means are over the cations. The mean bond length averages each kind of bond's median. The formation energy is from the elements' crystals and molecules, whose runs had their own cutoff and k-meshes, with no correction. The electrons' responses are plain r²SCAN's. ε∞ is from our DFT code, by perturbation theory on a 3×3×3 mesh, with the cells as VASP had relaxed them. The ions' part of κ is VASP's, with Born charges from a finite field at one k-point. The spectrum is VASP's, of independent electrons on a 3×3×3 mesh, with the empty bands raised by HSE06's shift. Tauc's line is fitted where α is 30,000 to 200,000 per cm, and no gap is given where it ends well below the cells' lowest transitions. The index is at 633 nm, from our DFT code's ε∞, with that spectrum's dispersion.", "check_against_measurements": {"summary": "Against measurements on dense films and bulk glasses of oxides and oxynitrides, this method's mean error, and its root-mean-square error in a change, were: density 1% low and 5% (45 cases); Young's modulus 18% low and 21% (29 cases); index 1% high and 3% (34 cases); dielectric constant κ 3% low and 37% (76 cases); Tauc gap 13% low and 23% (31 cases, and 1 with no value). Over amorphous materials of all sorts, they were 1% high and 2% for 50 bond lengths, and 1% high and 13% for 53 coordination numbers. No formation energy or thermal conductivity was compared. Those cases had ε∞ from VASP's finite field at one k-point, so the index and κ with our DFT code's ε∞ haven't been compared with measurements.", "properties": {"density": {"bar": "met", "least_change_taken_as_resolved": "12%"}, "Young's modulus": {"bar": "missed, with an error in a change of 21% (23% among films), against a bar of 11% and 64% for predicting no change", "least_change_taken_as_resolved": "26%"}, "refractive index": {"bar": "missed, with an error in a change of 4.1% among films, against a bar of 3.5% and 19% for predicting no change", "least_change_taken_as_resolved": "7%"}, "dielectric constant κ": {"bar": "missed, with an error in a change of 37% (45% among films), against a bar of 15% and 90% for predicting no change", "least_change_taken_as_resolved": "57%"}, "mean bond length": {"bar": "missed, with an error in a change of 2.7% among films, against a bar of 2% and 22% for predicting no change", "least_change_taken_as_resolved": "4%"}, "mean coordination number": {"bar": "missed, with an error in a change of 13% (15% among films), against a bar of 10% and 69% for predicting no change", "least_change_taken_as_resolved": "17%"}}}, "density_g_per_cm3": {"mean": 6.666, "standard_error": 0.034, "cells": 6}, "youngs_modulus_gpa": {"mean": 101.422, "standard_error": 3.808, "cells": 5}, "refractive_index": {"mean": 2.107, "standard_error": 0.009, "cells": 4}, "static_dielectric_constant": {"mean": 15.131, "standard_error": 0.475, "cells": 4}, "tauc_gap_ev": {"mean": 3.24, "standard_error": 0.044, "cells": 4}, "mean_coordination": {"mean": 5.419, "standard_error": 0.052, "cells": 6}, "mean_bond_length_angstrom": {"mean": 2.053, "standard_error": 0.004, "cells": 6}, "formation_energy_ev_per_atom": {"mean": -1.854, "standard_error": 0.006, "cells": 6}, "reuss_lower_bound_on_youngs_modulus_gpa": 95.583, "neighbours": {"In": {"O": {"number": 5.803, "median_distance_angstrom": 2.157}}, "O": {"In": {"number": 1.008, "median_distance_angstrom": 2.157}, "Sn": {"number": 0.871, "median_distance_angstrom": 2.063}, "W": {"number": 0.508, "median_distance_angstrom": 1.864}, "Zn": {"number": 0.679, "median_distance_angstrom": 2.028}}, "Sn": {"O": {"number": 5.707, "median_distance_angstrom": 2.063}}, "W": {"O": {"number": 5.216, "median_distance_angstrom": 1.864}}, "Zn": {"O": {"number": 4.778, "median_distance_angstrom": 2.028}}}, "spectrum": {"note": "Near and below the gap it includes the defect states that so fast a quench leaves.", "photon_energy_ev": [2.2, 2.7, 3.2, 3.7, 4.2, 4.7, 5.2, 5.7, 6.2], "epsilon_2": [0.0, 0.0, 0.05, 0.268, 0.759, 1.472, 2.236, 2.876, 3.297]}, "notes_on_the_results": {"remarks": ["Cell 2 gave no elastic constants. They came out unstable, which this method's noise can cause.", "HSE06's highest filled and lowest empty levels at Γ, which may be a defect's, lie 3.01, 2.96, 2.93, 2.87 eV apart in the cells. It puts the six levels on each side of the gap 1.13 eV further apart, on average, than r²SCAN does.", "Tauc's line is fitted to the cells' mean r²SCAN spectrum of independent electrons, raised by that much, where α is 30,000 to 200,000 cm⁻¹. α first reaches 10,000 cm⁻¹ at 3.50 eV and 100,000 cm⁻¹ at 4.45 eV.", "The cells' own indices are 2.090, 2.108, 2.131, 2.097, and those cells' mean density is 6.652 g/cm³."]}, "run_times": ["r²SCAN response to a field in our DFT code, 4 runs (97 to 102 atoms): 29 to 33 s each on one H100."]}